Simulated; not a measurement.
{"formula": "Ag3NbTe2Se2", "space_group": "Cmm2", "property": "spin–orbit splittings at the band edges", "method": {"name": "r²SCAN with spin–orbit coupling", "program": "dft", "known_error": "In our tests on 11 semiconductors with no atom heavier than tellurium, r²SCAN's split-off energies were typically 5% under the measured ones (in Carrier and Wei, arXiv:cond-mat/0403409), while its gaps are usually too narrow, and its spin splittings have had only one test against measurement (Sakano et al., arXiv:1205.3005)."}, "notes": ["The bands, and so the gap, were made self-consistent with spin–orbit coupling, with no atom moved.", "Coordinates of k are in the reciprocal axes of the conventional cell.", "The remaining notes are on the crystal's structure and ground state.", "r²SCAN+rVV10 puts Cu's and Ag's filled d levels too high, so such a compound's gap is typically 0.6 to 1.1 eV too narrow, and can close."], "caution": "Some of these results are doubtful; see the notes after them.", "structure": {"cell": {"a": 8.57, "b": 9.068, "c": 6.213}, "sites": [["Ag", "2a", 0, 0, 0], ["Ag", "4c", 0.25, 0.25, 0.4936], ["Nb", "2a", 0, 0, 0.499], ["Te", "4d", 0.2607, 0, 0.2481], ["Se", "4e", 0, 0.2218, 0.7291]], "relaxed_in": "r²SCAN+rVV10", "starting_structure": "a calculated one, made by putting other elements into a structure from the Materials Project or the Crystallography Open Database and relaxing it with the learned potential PET-OMat"}, "values": {"r²SCAN_gap_without_the_coupling_eV": 1.21, "r²SCAN_gap_with_the_coupling_eV": 1.15, "valence_top_at": "near k = (0, 0.96, 0.5)", "conduction_bottom_at": "zone-boundary point k = (0, 0, 0.5)", "valence_spin_splitting_meV": 18, "valence_spin_splitting_coefficient_α_eV_Å": 0.32, "conduction_spin_splitting_meV": 0, "conduction_spin_splitting_coefficient_α_eV_Å": "under 0.05"}, "ground_state": {"method": "r²SCAN+rVV10", "program": "dft", "energy_above_hull_meV_per_atom": 75, "magnetic_order": "none"}, "notes_on_the_results": {"notes": ["Without the coupling, the valence edge at the zone-boundary point k = (0, 1, 0.5) has three levels within 258 meV. With it, the second pair of levels there lies 198 meV lower than the first, and the third 349 meV lower. The closest fit to one threefold level has a split-off energy of 207 meV, with the reverse of the coupling's sign in p orbitals. That doesn't count as a value, since unrelated levels can fit an energy so far under their spread by chance.", "Without the coupling, the conduction edge isn't a threefold level that lies clear of the other bands, so it gets no split-off energy.", "Spins at the valence edge: the band's two branches lie 18 meV apart. The edge lies 0.029 Å⁻¹ from the zone-boundary point k = (0, 1, 0.5), where time reversal makes them meet, and 3.1 meV higher than the band there. Near that point they part by 2αk, with a linear coefficient α of 0.32 eV Å along [0 1 0], 0.26 along [1 0 0], and next to nothing at right angles to both. The spins circle round the point at right angles to k, in Rashba's pattern. Their component along any one axis makes up at most 86% of their squared length, with each direction of k weighted by its splitting squared. But the spin–orbit field that splits the branches keeps less to one axis than the spins do, since they follow it more fully along some axes than along others. The field's share, which is the largest α² over the sum of α² along α's three principal axes, is 60%, and counts as the overall share. Rashba's pattern makes up 85% of the spins' squared length, with the same weights.", "Spins at the conduction edge: the band's two branches lie within 1 meV of each other. Near the zone-boundary point k = (0, 0, 0.5) they have no splitting that is linear in k, or one with a coefficient under 0.05 eV Å. The fit gives about 0.038, which is too small to be resolved here."]}, "run_times": {"this_property": ["r²SCAN single point, 2 runs (8 atoms): 11 s (36 k-points) and 21 s (150 k-points) on 4 vCPUs (AMD EPYC).", "r²SCAN single point with band energies, 3 runs (8 atoms, 36 k-points): from 12 s (bands at 7 k-points) to 26 s (bands at 71 k-points) on 4 vCPUs (AMD EPYC), summing to 55 s.", "r²SCAN+SOC single point with band energies (8 atoms, 36 k-points, with a search for the band edges over many further k-points): 48 s on 16 vCPUs (AMD EPYC).", "Together these used 19 vCPU-minutes."]}}